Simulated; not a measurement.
{"formula": "FeIrSi", "space_group": "Pnma", "property": "magnetic ground state among collinear orders", "method": {"name": "r²SCAN", "program": "dft", "known_error": "On metals of V to Ni other than oxides and halides in our tests, it told rightly whether a magnet has a net moment or is an antiferromagnet in 82 of 96, made strong magnets' net moments 14% too large on average, and gave moments to 13 of 22 that have no magnetic order. Its competing phases and elements may have used any of our builds. Put on one zero, their energies agreed within 0.13 meV per atom in nine of ten, but about one magnetic run in fifty ended in another state."}, "notes": ["The moments are spins alone, and a site's is that within a sphere whose radius is about 0.4 of its atom's shortest bond.", "The values with spin–orbit coupling rest on a further run, with no atom moved and the spins started along c. All the others leave it out.", "Moments that are too large can reverse the polarisation's sign, as they do in iron.", "r²SCAN puts the magnetic metals Cr, Fe and Co too low in energy beside many of their compounds, so one that has been made can seem unstable, most of all where that element is among its competing phases.", "In our tests r²SCAN made most magnetic metals' net moments too large, a few by over half. A weak moment can be several times too large, and even a large one may not be real."], "caution": "Some of these results are doubtful; see the notes after them.", "structure": {"cell": {"a": 5.024, "b": 3.915, "c": 7.728}, "sites": [["Fe", "4c", 0.0467, 0.25, 0.2322], ["Ir", "4c", 0.193, 0.25, 0.562], ["Si", "4c", 0.1957, 0.25, 0.888]], "relaxed_in": "r²SCAN", "starting_structure": "a calculated one from the Alexandria database"}, "values": {"magnetic_order": "ferromagnetic", "kind_of_order_is_decided_in_this_method": true, "net_moment_μB_per_formula_unit": 2.77, "magnetisation_T": 0.85, "site_moments_μB": {"Fe": 2.73, "Ir": 0.17, "Si": -0.05}, "spin_polarisation_at_fermi_level_percent": -55, "with_spin_orbit": {"sizes_of_spin_moments_μB": {"Fe": 2.73, "Ir": 0.16}, "net_spin_moment_μB_per_formula_unit": 2.76}, "without_it_on_the_same_k_points": {"sizes_of_spin_moments_μB": {"Fe": 2.73, "Ir": 0.16}, "net_spin_moment_μB_per_formula_unit": 2.76}, "list_of_orders": [{"order": "parallel spins", "energy_meV_per_magnetic_atom": 0}, {"order": "spins opposed in none of the Fe–Fe pairs at 2.53 Å, half at 3.92 Å and 1/4 at 4.12 Å", "energy_meV_per_magnetic_atom": 18.0}, {"order": "spins opposed in none of the Fe–Fe pairs at 2.53 Å, all at 3.92 Å and half at 4.12 Å", "energy_meV_per_magnetic_atom": 18.1}, {"order": "spins opposed in none of the Fe–Fe pairs at 2.53 Å, none at 3.92 Å and half at 4.12 Å", "energy_meV_per_magnetic_atom": 69}, {"order": "spins opposed in all of the Fe–Fe pairs at 2.53 Å, all at 3.92 Å and half at 4.12 Å", "energy_meV_per_magnetic_atom": 228}]}, "ground_state": {"method": "r²SCAN", "program": "dft", "energy_above_hull_meV_per_atom": 101}, "notes_on_the_results": {"notes": ["By their coarse meshes of k-points, the list's energies can be several meV off.", "The polarisation is averaged over about 0.1 eV, and is negative since it favours the minority spin.", "Another structure of this formula, one built by analogy with a form of MnIrSi, in space group Pnma too but with its atoms arranged differently, lies 29 meV per atom below the crystal.", "This is the lowest state found from 14 collinear starts. The list's distances and energies, per Fe, are from rougher runs with fewer k-points, on the structure relaxed from parallel spins. With the two compared states relaxed and with the full k-points, the best other state (spins opposed in none of the pairs at 2.53 Å, all at 3.92 Å and half at 4.12 Å) lies 4.3 meV per Fe higher. The list leaves out further states, from +105 up.", "The best other state, which lay at +18.1 meV per Fe in the rougher runs, has relaxed into a structure that differs from the ground state's by a strain of up to 2.3% and shifts of up to 0.05 Å. A start with parallel spins that is relaxed from there reaches no clearly lower form."]}}